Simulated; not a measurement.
{"formula": "MgZnSe2", "space_group": "P-4m2", "property": "a dopant's or impurity's charge states, levels and formation energy", "of": {"defect": "S on Se's site"}, "series": ["Guests on Se's site in MgZnSe2 (P-4m2)", "S on Se's site in different crystals"], "results": {"r²SCAN+rVV10": {"method": {"name": "r²SCAN+rVV10 supercell at one k-point, searched from several starting structures in PBEsol, corrected for its size, and set against HSE06's band edges, with the energies of the states that are stable or nearly so from a larger supercell of 96 atoms", "program": "VASP 6.6.1 for the supercells and the alignment of the band edges, and our DFT code for the host's permittivities, gap in HSE06 and competing phases, with our own scripts for the search, the relaxations and the size correction", "known_error": "As it's run here, against 16 measured levels of s and p elements on a site (12 in Si or Ge), this method was 0.09 eV off on average, or 7% of the gap (34% at worst), where guessing mid-gap is 31% off. That passed our mark. It gave no value for 2 more. The tests of the method as it's run here weren't blind: the calculation, and our rules for which values count, were refined after results on those cases had been seen, though nothing was fitted to them. Formation energies were checked only for 8 interstitial 3d metals in Si, and were 0.43 eV (16%) from measured ones on average, and mostly too low.", "formation_energies": "They are VASP's, all lowered by 0.03 eV, which is our DFT code's difference from it on single points at a charge of 0, each with its own elements. That is because VASP's PAW files here are lighter."}, "values": {"host_band_gap_in_HSE06_eV": 2.94, "stable_charges": [0], "transition_levels": [], "formation_energy_with_fermi_level_at_valence_band_top_eV": {"+2": 0.94, "0": 0.17}, "formation_energy_with_fermi_level_in_mid_gap_eV": 0.17, "growth_for_these_energies": {"favours_the_defect": "most", "chemical_potentials_from_elements_at_0_K_eV": {"S": -0.52, "Se": -0.07}, "in_equilibrium_with": ["the phases into which the crystal would decompose, in its place", "solid MgSe from the Materials Project", "solid MgS from the Materials Project"]}}, "bader_charges": {"method": "Bader's partition of r²SCAN+rVV10's density in our DFT code, on VASP's structures and spins, in units of e. They are usually much smaller than formal charges.", "by_the_cell's_charge": {"0": {"guest": -1.32, "atom_that_it_replaces": -1.25, "nearest_neighbours": [{"element": "Mg", "count": 2, "mean_charge": 1.65, "in_the_perfect_crystal": 1.65}, {"element": "Zn", "count": 2, "mean_charge": 0.88, "in_the_perfect_crystal": 0.85}]}}}, "second_code": {"method": "Our DFT code repeated the stable states in r²SCAN+rVV10 as single points on VASP's structures and spins, with its own PAW files and its own energies of the elements. It then searched each for a lower electronic state, with the spin free and the atoms held. The structures, the band edges, any change in a larger supercell and any hydrogen-like estimate are taken from the first calculation, so those aren't checked.", "formation_energy_from_the_elements_in_mid_gap": {"VASP_eV": -0.26, "dft_eV": -0.28, "difference_as_percent": -11.0}, "search_by_charge": {"0": "It found no state more than 0.05 eV lower."}}}, "HSE06": {"method": {"name": "HSE06 supercell at one k-point, with the atoms relaxed from where r²SCAN+rVV10 left them after a search in PBEsol, and corrected for its size, with r²SCAN+rVV10's changes of energy in a larger supercell of 96 atoms", "program": "Our DFT code, after the semilocal runs in VASP 6.6.1, with our own scripts for the search, the relaxations and the size correction", "known_error": "As it's run here, against 18 measured levels of s and p elements on a site (13 in Si or Ge), this method was 0.08 eV off on average, or 9% of the gap (36% at worst), and mostly too high, where guessing mid-gap is 32% off. That passed our mark. The tests of the method as it's run here weren't blind: the calculation, and our rules for which values count, were refined after results on those cases had been seen, though nothing was fitted to them."}, "values": {"host_band_gap_eV": 2.94, "stable_charges": [0], "transition_levels": []}}, "DD-RSH-CAM": {"method": {"name": "DD-RSH-CAM supercell at one k-point, with the atoms relaxed from where r²SCAN+rVV10 left them after a search in PBEsol, and corrected for its size, with r²SCAN+rVV10's changes of energy in a larger supercell of 96 atoms", "program": "Our DFT code, after the semilocal runs in VASP 6.6.1, with our own scripts for the search, the relaxations and the size correction", "known_error": "As it's run here, against 16 measured levels of s and p elements on a site (13 in Si or Ge), this method was 0.10 eV off on average, or 10% of the gap (42% at worst), and mostly too high, where guessing mid-gap is 31% off. That passed our mark. It gave no value for 2 more. The tests of the method as it's run here weren't blind: the calculation, and our rules for which values count, were refined after results on those cases had been seen, though nothing was fitted to them."}, "values": {"host_band_gap_eV": 3.75, "stable_charges": [2, 0], "further_charges_may_be_stable": true, "transition_levels": [{"charges": "+2/0", "above_valence_band_eV": 0.07, "below_conduction_band_eV": 3.68}]}}}, "agreement": "The functionals r²SCAN+rVV10, HSE06 and DD-RSH-CAM disagree on whether this defect can turn positive (a donor level): in r²SCAN+rVV10 and HSE06 it is stable at a charge of 0; in DD-RSH-CAM at +2 and 0. A level counts here however deep it is, and needn't dope the crystal. Further charges may be stable in DD-RSH-CAM. No level has a value in two of them. These results aren't independent: the hybrids start from r²SCAN+rVV10's structures and spins, or from each other's, and try no other charge, and r²SCAN+rVV10 takes HSE06's band edges.", "formation_energy_from_the_elements_in_mid_gap": {"about": "The guest comes from its element at 0 K, and any atom that it replaces returns to its own, so no compound limits their chemical potentials. The Fermi level is in the middle of HSE06's gap, and each method has its own lowest charge there. The elements have r²SCAN's structures and magnetic orders in each method, but for weak moments and moves worth under 0.05 eV, and any change that r²SCAN found in a larger supercell is added in each. Unless it's noted otherwise, the r²SCAN and rev-vdW-DF2 values are VASP's, shifted by our DFT code's difference from it on single points in r²SCAN. The HSE06 value comes from the same code and supercells as its levels, with no dispersion forces. The rev-vdW-DF2 value comes from single points in VASP on r²SCAN's structures and spins, at each charge within 0.5 eV of the lowest in r²SCAN. HSE06's and rev-vdW-DF2's formation energies haven't been checked against measurements.", "r²SCAN+rVV10": {"program": "VASP, shifted towards our DFT code", "charge": 0, "energy_eV": -0.28}, "HSE06": {"program": "our DFT code", "charge": 0, "energy_eV": -0.25, "by_charge_with_fermi_level_at_valence_band_top_eV": {"0": -0.25}}, "rev-vdW-DF2": {"program": "VASP, shifted towards our DFT code", "charge": 0, "energy_eV": -0.39}, "agreement": {"on_the_sign": "they agree", "spread_eV": 0.14, "spread_as_percent_of_the_mean_size": 46}}, "explaining_quantities": {"about": "These are for the first supercell, and the charges that came out stable, except those whose energy is only an estimate. Each functional relaxes from the last one's structure, and stops once it's predicted to gain under 8 meV more (16 in r²SCAN, after its first step), so distances may be a few hundredths of an Å off its own minimum, or still the last one's. One k-point can split bonds that should be equal, by as much as 6% for a soft centre in a narrow gap, and so a splitting of that size doesn't show a real distortion. A guest's move off its site may be false too. Orbitals are Kohn–Sham ones at the supercell's one k-point, which misses the band edges, and count from that functional's own valence-band top with no correction for the cell's charge, so they aren't transition levels. The nearest atoms needn't all be bonded.", "host_band_edges_on_r²SCAN+rVV10's_structure_with_the_mean_potentials_aligned": {"r²SCAN+rVV10": {"valence_band_top_eV": 0.0, "conduction_band_bottom_eV": 2.42}, "HSE06": {"valence_band_top_eV": -0.35, "conduction_band_bottom_eV": 2.6}}, "host_static_permittivity_in_r²SCAN_principal_values": [7.8, 8.1, 8.1], "r²SCAN+rVV10": {"moments_and_shares": "within VASP's atomic spheres", "nearest_atoms_of_the_replaced_atom_Å": {"Zn": [2.46, 2.47], "Mg": [2.55, 2.55]}, "by_charge": {"0": {"no_atom_moved_in_this_functional": true, "nearest_atoms_Å": {"Zn": [2.37, 2.37], "Mg": [2.45, 2.45]}, "guest_off_its_site_Å": 0.01, "largest_move_of_a_host_atom_Å": 0.1, "the_cell's_moment_μB": 0, "highest_filled_orbital": {"eV": -0.23, "percent_on_the_guest": 0}, "lowest_empty_orbital": {"eV": 3.36, "percent_on_the_guest": 2}}}}, "HSE06": {"moments_and_shares": "Hirshfeld's and Voronoi's, in our DFT code", "nearest_atoms_of_the_replaced_atom_Å": {"Zn": [2.47, 2.47], "Mg": [2.54, 2.54]}, "by_charge": {"0": {"no_atom_moved_in_this_functional": true, "nearest_atoms_Å": {"Zn": [2.37, 2.38], "Mg": [2.45, 2.45]}, "guest_off_its_site_Å": 0.01, "largest_move_of_a_host_atom_Å": 0.1, "the_cell's_moment_μB": 0, "highest_filled_orbital": {"eV": -0.26, "percent_on_the_guest": 0}, "lowest_empty_orbital": {"eV": 3.94, "percent_on_the_guest": 2}}}}, "DD-RSH-CAM": {"moments_and_shares": "Hirshfeld's and Voronoi's, in our DFT code", "nearest_atoms_of_the_replaced_atom_Å": {"Zn": [2.48, 2.48], "Mg": [2.54, 2.54]}, "by_charge": {"+2": {"nearest_atoms_Å": {"Se": [2.24], "Zn": [2.47], "Mg": [2.54, 2.54]}, "guest_off_its_site_Å": 1.01, "largest_move_of_a_host_atom_Å": 0.95, "the_cell's_moment_μB": 0, "highest_filled_orbital": {"eV": -0.25, "percent_on_the_guest": 1}, "lowest_empty_orbital": {"eV": 3.38, "percent_on_the_guest": 30}}, "0": {"no_atom_moved_in_this_functional": true, "nearest_atoms_Å": {"Zn": [2.38, 2.38], "Mg": [2.44, 2.44]}, "guest_off_its_site_Å": 0.01, "largest_move_of_a_host_atom_Å": 0.1, "the_cell's_moment_μB": 0, "highest_filled_orbital": {"eV": -0.26, "percent_on_the_guest": 0}, "lowest_empty_orbital": {"eV": 4.76, "percent_on_the_guest": 2}}}}}, "structure": {"host": {"relaxed_in": "r²SCAN+rVV10", "relaxed_by": "our DFT code", "cell": {"a": 4.081, "c": 5.816}, "sites": [["Mg", "1a", 0, 0, 0], ["Zn", "1c", 0.5, 0.5, 0.5], ["Se", "2g", 0, 0.5, 0.2628]], "starting_structure": "an ordered model of a disordered alloy, made by putting other elements into a structure from the Materials Project or the Crystallography Open Database and relaxing it with the learned potential PET-OMat"}, "defect_in_r²SCAN+rVV10": {"supercell_vectors_Å": [[-4.081, -8.161, -5.816], [4.081, -8.161, 5.816], [-8.161, 4.081, 5.816]], "the_16_nearest_atoms_from_the_guest_by_charge_Å": {"0": [["Zn", -1.97, 0.01, 1.32], ["Zn", 1.97, 0.0, 1.33], ["Mg", 0.0, -1.97, -1.47], ["Mg", 0.0, 1.97, -1.46], ["Se", -2.03, -2.02, 2.74], ["Se", 2.02, -2.03, 2.74], ["Se", -2.03, 2.03, 2.74], ["Se", 2.03, 2.03, 2.74], ["Se", 4.05, -0.01, -0.01], ["Se", -4.06, 0.01, 0.0], ["Se", 0.0, -4.07, -0.01], ["Se", 0.01, 4.07, -0.01], ["Se", 2.02, 2.03, -3.03], ["Se", -2.02, -2.03, -3.03], ["Se", 2.02, -2.03, -3.03], ["Se", -2.02, 2.04, -3.03]]}}}, "notes": {"on all the methods": ["Charges from +2 to −2 were calculated, in a supercell of 48 atoms whose images lie 10.8 Å apart. There, at one mean-value k-point, away from Γ, VASP relaxed 28 defect structures with PBEsol, and then, with r²SCAN+rVV10, the best at each charge that the defect held. A relaxation stops, often at its first step in the second functional, once it is predicted to gain under 4 meV more in the first or 8 meV in the second (16 after its first step), and that gain is counted. One that runs out of steps may have up to 50 meV left. The size correction (after Kumagai and Oba) uses a static permittivity of 7.8 to 8.1 by axis. Of the structures in PBEsol, 4 began from random distortions, at a charge of 0. Where PBEsol left other forms near the best there, the lowest few were relaxed in r²SCAN+rVV10 too. Last, one in PBEsol began from the best structure of a nearby charge. That stage found no clearly lower state that is counted.", "An electron that might trap itself beside it wasn't sought.", "Only the nearest neighbours are listed, so longer bonds may be left out.", "Every value leaves out spin–orbit coupling, which in r²SCAN+rVV10 narrows the host's gap by 0.12 eV (5%).", "The host was relaxed with its symmetry kept. On a coarser k-mesh that both codes took, VASP's gap with the supercell's PAW files differs from our DFT code's in HSE06 by −0.015 eV (−0.5%), and in DD-RSH-CAM by −0.023 eV (−0.6%).", "DD-RSH-CAM's share of exact exchange comes from the electronic permittivity in r²SCAN, and wasn't made self-consistent. Fitted to the screening in the random-phase approximation on r²SCAN's bands, its inverse range is 1.19 Å⁻¹.", "The search can still miss a lower structure. In 91 settled defects of a random sample, twelve further random starting structures at each charge that they held lowered the least energy at some Fermi level by over 0.1 eV in 11, in r²SCAN's first supercell. The median of those falls was 0.4 eV (17% of the gap), and the largest 1.9 eV. Counting unstable charges too, 27 of 424 states fell by over 0.1 eV. This record's values include no such further random structures.", "To scale any error here, 0.1 eV is 3.4% of this crystal's gap in HSE06. The tests and other runs of ours that the methods' notes cite mostly used earlier builds of the programs."], "on r²SCAN+rVV10": ["Aligned by the mean electrostatic potential, HSE06's valence-band top lies 0.35 eV below r²SCAN+rVV10's, and its conduction-band bottom 0.18 eV above r²SCAN+rVV10's, whose gap is 2.42 eV with the supercell's settings. Unless it is said below, a deep level stays put while those edges move, so its depth changes by that edge's shift.", "With r²SCAN+rVV10, VASP also relaxed the states that are stable or nearly so in a larger supercell, of 96 atoms whose images lie 14.2 Å apart, and corrected them likewise. That changed their energies by 0.00 eV at 0. The results include those changes, while the structures are the first cell's. Any other charge takes the change of the nearest one that was repeated. Counting from the valence-band top, the first cell alone gave no level in the gap.", "The defect is neutral at every Fermi level, with no level in the gap. No positive state was found to be stable in the gap (though the crossing (+2/0) lies only 0.39 eV inside the valence band).", "At a charge of 0, it has 2 Zn at 2.37 Å and 2 Mg at 2.45 Å, where Se had 2 Zn at 2.46 Å and 2 Mg at 2.55 Å.", "At a charge of +2 it or the atoms near it can rearrange, but the best such structure that was found misses being stable by 0.78 eV where it comes nearest: it has 1 Se at 2.29 Å, 1 Zn at 2.46 Å and 2 Mg at 2.55 Å, where Se had 2 Zn at 2.46 Å and 2 Mg at 2.55 Å (of which 1 Zn is now 4.02 Å away), and lies 1.0 Å off the site, and one Se atom has moved 0.9 Å towards the defect's site.", "These energies put the crystal 29 meV per atom above its competing phases of other formulas, which is within the functional's error, so it is taken as level with them, which narrows the chemical potentials' range or fixes them.", "HSE06 often makes so wide a gap too narrow, by a few tenths of an eV or, in the widest, by over 2 eV, so levels may lie further from one edge or both than is given, and one just inside the true gap may be missed. The edges' error also passes into the formation energies of charged states, and of those with a shallow or localised carrier.", "The chemical potentials rest on energies at 0 K in r²SCAN+rVV10, by our DFT code, of the elements, the host and any competing phases, each relaxed within its symmetry and searched for lower magnetic states in small cells. Those phases were picked from lists of known and predicted crystals by earlier calculations and learned potentials' estimates, so one may have been missed. Unmeasured cells that seem to be only the host with a little of the guest weren't counted.", "The formation energy depends only on the difference between the two chemical potentials, and other pairs may give the same."], "on HSE06": ["Our DFT code then relaxed the perfect cell and two of the defect's structures in HSE06, on the same lattice but without dispersion forces. The perfect cell's atoms moved by up to 0.01 Å, which gained 0.00 eV, and the defect's structures were given the same moves beforehand. The valence-band top and the gap of 2.94 eV are HSE06's by our DFT code for the crystal's own cell, whose atoms were relaxed likewise, but on a k-mesh and with its symmetry kept. That hardly changed the gap.", "At each structure's end our DFT code searched for a lower electronic state, with the net spin free. The atoms were held in that search, so it can miss a state that is lower only once they have moved. For the states that count it found none more than 0.03 eV lower.", "With r²SCAN+rVV10, VASP also relaxed the states that are stable or nearly so in a larger supercell, of 96 atoms whose images lie 14.2 Å apart, and corrected them likewise. That changed their energies by 0.00 eV at 0. HSE06 wasn't run in that cell, and its energies at those charges are given the same changes. Any other charge takes the change of the nearest one that was repeated.", "The defect is neutral at every Fermi level, with no level found in the gap. No positive state was found to be stable in the gap (though the crossing (+2/0) lies only 0.27 eV inside the valence band). No negative state was found to be stable in the gap.", "Counting from the valence-band top, the study from r²SCAN+rVV10's energies, in the same gap, has no level in the gap.", "At a charge of 0, it has 2 Zn at 2.37 Å and 2 Mg at 2.45 Å, where Se had 2 Zn at 2.47 Å and 2 Mg at 2.55 Å.", "At a charge of +2 it can rearrange, but the best such structure that was found misses being stable by 0.54 eV where it comes nearest: it has 1 Se at 2.26 Å, 1 Zn at 2.46 Å and 2 Mg at 2.55 Å, where Se had 2 Zn at 2.47 Å and 2 Mg at 2.55 Å (of which 1 Zn is now 4.06 Å away), and lies 1.0 Å off the site, and one Se atom has moved 0.9 Å towards the defect's site.", "The defect's own relaxation in HSE06 gained 0.01 eV at +2 and 0.00 eV at 0.", "HSE06 often makes so wide a gap too narrow, by a few tenths of an eV or, in the widest, by over 2 eV, so levels may lie further from one edge or both than is given, and one just inside the true gap may be missed."], "on DD-RSH-CAM": ["Our DFT code then relaxed the perfect cell and two of the defect's structures in DD-RSH-CAM, on the same lattice but without dispersion forces. The perfect cell's atoms moved by up to 0.02 Å, which gained 0.04 eV, and the defect's structures were given the same moves beforehand. The valence-band top and the gap of 3.75 eV are DD-RSH-CAM's by our DFT code for the crystal's own cell, whose atoms were relaxed likewise, but on a k-mesh and with its symmetry kept. That widened the gap by 0.01 eV. DD-RSH-CAM's share of exact exchange falls from 100% at short range to 19% at long range, which is the inverse of the crystal's electronic permittivity, and is half way between at 0.4 Å.", "At each structure's end our DFT code searched for a lower electronic state, with the net spin free. The atoms were held in that search, so it can miss a state that is lower only once they have moved. For the states that count it found none more than 0.03 eV lower.", "With r²SCAN+rVV10, VASP also relaxed the states that are stable or nearly so in a larger supercell, of 96 atoms whose images lie 14.2 Å apart, and corrected them likewise. That changed their energies by 0.00 eV at 0. DD-RSH-CAM wasn't run in that cell, and its energies at those charges are given the same changes. Any other charge takes the change of the nearest one that was repeated.", "As the Fermi level rises through the gap, the defect's charge goes from +2 to 0. (+2/0) lies 0.07 eV above the valence-band top and 3.68 eV below the conduction-band bottom. It takes more than one electron at once, and there the charge +1 lies at most 0.07 eV higher (which is what a free hole adds to the charge of 0), so the size of any negative U isn't known. No negative state was found to be stable in the gap.", "Counting from the valence-band top, the study from r²SCAN+rVV10's energies, in HSE06's gap of 2.9 eV, has no level in the gap.", "At a charge of 0, it has 2 Zn at 2.38 Å and 2 Mg at 2.44 Å, where Se had 2 Zn at 2.47 Å and 2 Mg at 2.54 Å. At a charge of +2, it has 1 Se at 2.24 Å, 1 Zn at 2.47 Å and 2 Mg at 2.54 Å, where Se had 2 Zn at 2.47 Å and 2 Mg at 2.54 Å (of which 1 Zn is now 4.06 Å away), and lies 1.0 Å off the site, and one Se atom has moved 1.0 Å towards the defect's site.", "The defect's own relaxation in DD-RSH-CAM gained 0.02 eV at +2 and 0.00 eV at 0.", "That near the valence-band top, and at so high a charge, (+2/0) may not lie in the gap at all, given the error of the correction for the cell's size."]}, "run_times": ["HSE06 single point, with a search for lower states, in our DFT code (48 atoms): 129 s on 8 vCPUs (AMD EPYC).", "HSE06 relaxation, with a search for lower states, in our DFT code, 3 runs (48 atoms): 86 to 391 s each on 8 vCPUs (AMD EPYC, Intel Xeon).", "HSE06 band edges of the host in our DFT code (4 atoms): 5 s on 16 vCPUs (AMD EPYC).", "HSE06 relaxation of the host's own cell in our DFT code (4 atoms): 27 s on 8 vCPUs (Intel Xeon).", "HSE06 band edges of the host in our DFT code (4 atoms): 19 s on 8 vCPUs (Intel Xeon).", "DD-RSH-CAM single point, with a search for lower states, in our DFT code (48 atoms): 221 s on 8 vCPUs (AMD EPYC).", "DD-RSH-CAM relaxation, with a search for lower states, in our DFT code, 3 runs (48 atoms): 173 to 209 s each on 8 vCPUs (AMD EPYC).", "DD-RSH-CAM band edges of the host in our DFT code (4 atoms): 6 s on 16 vCPUs (AMD EPYC).", "DD-RSH-CAM relaxation of the host's own cell in our DFT code (4 atoms): 16 s on 8 vCPUs (Intel Xeon).", "DD-RSH-CAM band edges of the host in our DFT code (4 atoms): 14 s on 8 vCPUs (Intel Xeon).", "HSE06 single point of a reference in our DFT code, 2 runs (3 to 32 atoms): 17 to 44 s each on 8 vCPUs (AMD EPYC).", "r²SCAN+rVV10 single point, with a search for lower states, in our DFT code, 2 runs (48 atoms): 41 to 79 s each on 8 vCPUs (AMD EPYC, Intel Xeon).", "r²SCAN+rVV10 single point of a reference in our DFT code, 2 runs (3 to 32 atoms): 3 to 9 s each on 8 vCPUs (AMD EPYC, Intel Xeon)."]}